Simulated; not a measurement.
{"formula": "Y2Ni4CuP3", "space_group": "P-4m2", "property": "plasma frequency and Fermi velocity", "method": {"name": "r²SCAN", "program": "The DFT code and BoltzTraP2 26.3.1", "known_error": "In our tests on 28 metals, its plasma frequencies missed the measured ones by 13% in the median and were mostly too high, most of all in the magnets Fe and FeSn, at 1.7 and 2.6 times the measured."}, "notes": ["BoltzTraP2 interpolated the bands from 360 irreducible k-points. The sums over the Fermi surface are at 300 K, without spin–orbit coupling. The plasma frequency is Drude's, unscreened. All electrons are taken to have one mean free path λ, which isn't calculated. Correlations that make electrons heavier are left out."], "values": {"plasma_frequency_eV": 3.66, "rms_fermi_velocity_1e5_m_per_s": 3.97, "resistivity_times_mean_free_path_1e-16_ohm_m2": 15.7, "lowest_plasma_frequency_eV": 2.46, "highest_plasma_frequency_eV": 4.13, "resistivity_times_mean_free_path_along_best_axis_1e-16_ohm_m2": 12.3, "resistivity_times_mean_free_path_along_worst_axis_1e-16_ohm_m2": 34.9}, "structure": {"cell": {"a": 3.907, "c": 9.235}, "sites": [["Y", "2g", 0, 0.5, 0.2478], ["Ni", "1a", 0, 0, 0], ["Ni", "1b", 0.5, 0.5, 0], ["Ni", "2g", 0, 0.5, 0.6284], ["Cu", "1c", 0.5, 0.5, 0.5], ["P", "1d", 0, 0, 0.5], ["P", "2g", 0, 0.5, 0.8675]], "relaxed_in": "r²SCAN", "starting_structure": "a calculated one from the Alexandria database"}, "ground_state": {"method": "r²SCAN", "program": "dft", "energy_above_hull_meV_per_atom": 45, "magnetic_order": "none"}, "notes_on_the_results": {"notes": ["The plasma frequency is 4.13 eV in the ab plane and 2.46 along c, with a root mean square of 3.66. On their own k-mesh, these sums have 0.46 states per eV and atom at the Fermi level.", "The resistivity times λ is 12.3 × 10⁻¹⁶ Ω m² in the ab plane and 34.9 along c, with a harmonic mean of 15.7."]}, "run_times": {"this_property": ["r²SCAN single point with band energies (10 atoms, 294 k-points, bands at 72 k-points): 25 s on 4 vCPUs (AMD EPYC).", "r²SCAN single point with band energies, 4 runs (10 atoms, 294 k-points): from 13 s (bands at 147 k-points) to 21 s (bands at 320 k-points) on 16 vCPUs (AMD EPYC), summing to 65 s.", "BoltzTraP2, band interpolation and Boltzmann transport, 3 runs (10 atoms, 6 bands): from 3 s (72 irreducible k-points) to 4 s (360 irreducible k-points) on 4 vCPUs (AMD EPYC), summing to 11 s.", "Together these used 20 vCPU-minutes."]}}